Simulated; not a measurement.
{"formula": "K2ZrW3O12", "space_group": "R-3m", "property": "relaxed structure and formation energy", "method": {"name": "r²SCAN", "program": "dft", "known_error": "On oxides and halides in our tests, it missed measured formation enthalpies by 0.07 eV per atom and volumes by 1% on average. Its competing phases and elements may have used any of our builds. Put on one zero, their energies agreed within 0.13 meV per atom in nine of ten, but about one magnetic run in fifty ended in another state."}, "notes": ["The values with spin–orbit coupling rest on a further run, with no atom moved. All the others leave it out.", "The hull is built from a list of measured and predicted phases of these elements, in the same method. Most of those were relaxed by a learned potential and then loosely by DFT, which in a few left the potential's cell as it was.", "In our tests the cohesive energies of 22 transition metals missed by 0.4 eV per atom on average, and a compound carries its elements' errors in proportion.", "A label such as O1 counts that element's sites, in the structure's order.", "The formation energy is relative to bcc K, ω-Zr (lower in r²SCAN than its usual form), bcc W and O₂ molecules.", "Our list of phases has no other structure of this formula, so none was compared.", "In a wide-gap oxide of Ti, V, Nb, Ta, Mo or W, the gap in r²SCAN is typically 0 to 15% below the measured edge of absorption, by our tests.", "With spin–orbit coupling a gap in r²SCAN is usually too narrow, so it needn't be nearer the real one than the gap without."], "structure": {"cell": {"a": 7.322, "c": 18.285}, "sites": [["K", "6c", 0, 0, 0.3388], ["Zr", "3a", 0, 0, 0], ["W", "9d", 0.5, 0, 0.5], ["O", "18h", 0.1215, 0.8785, 0.184], ["O", "18h", 0.1336, 0.8664, 0.9336]], "relaxed_in": "r²SCAN", "before_relaxation": {"source": "a calculated one from the Alexandria database", "space_group": "R-3m", "cell": {"a": 7.435, "c": 18.519}, "sites": [["K", "6c", 0, 0, 0.345], ["Zr", "3a", 0, 0, 0], ["W", "9d", 0.5, 0, 0.5], ["O", "18h", 0.1227, 0.8773, 0.1843], ["O", "18h", 0.1337, 0.8663, 0.9342]]}}, "values": {"formation_energy_eV_per_atom": -2.564, "energy_above_hull_meV_per_atom": 42, "cohesive_energy_eV_per_atom": 6.2, "band_gap_eV": 3.06, "gap_is_direct": false, "least_direct_gap_eV": 3.09, "density_g_per_cm3": 5.36, "volume_Å3_per_atom": 15.72, "magnetic_order": "none", "formation_energy_with_spin_orbit_eV_per_atom": -2.555, "band_gap_with_spin_orbit_eV": 2.88, "least_direct_gap_with_spin_orbit_eV": 2.98, "dimensions_of_bonding": 3, "is_polar": false, "nearest_neighbours_Å": {"W–O": 1.88, "Zr–O": 2.08, "K–O": 2.85}, "neighbours": {"K": "6 O (3 at 2.85 and 3 at 3.22 Å) [9 more O at 3.76 to 3.85 Å]", "Zr": "6 O at 2.08 Å [ZrO₆ octahedron]", "W": "6 O (2 at 1.88 and 4 at 1.92 Å) [WO₆ octahedron]", "O1": "2 W at 1.92 Å (145° apart) and 1 K at 3.22 Å", "O2": "1 W at 1.88 Å, 1 Zr at 2.08 Å (W–O–Zr 138°) and 1 K at 2.85 Å"}, "shortest_distances_of_other_pairs_Å": {"W–W": 3.66, "Zr–W": 3.71, "K–W": 3.79}, "lowest_mixture_of_other_formulas": [{"formula": "K2W4O13", "space_group": "P1", "share_of_atoms": 0.528, "formation_energy_eV_per_atom": -2.369, "structure_is_from": "the Materials Project"}, {"formula": "K2W2O7", "space_group": "P2_1/c", "share_of_atoms": 0.306, "formation_energy_eV_per_atom": -2.396, "structure_is_from": "the Materials Project"}, {"formula": "ZrO2", "space_group": "P2_1/c", "share_of_atoms": 0.167, "formation_energy_eV_per_atom": -3.742, "structure_is_from": "the Materials Project"}], "energy_above_that_mixture_meV_per_atom": 42}, "notes_on_the_results": {"notes": ["DFT reaches this structure both by itself and after a learned potential has taken the relaxation's first steps. No distortion of lower symmetry was looked for, except any that an order of spins or orbitals brings, so the crystal may be unstable against one.", "Through its 6 O, Zr shares corners with 6 W. Through its 6 O, W shares corners with 2 Zr and 4 W (W–O–W 145°). That count leaves out K.", "No moments survive from a start with parallel spins.", "The band gap is indirect, from a point near k = (0.28, 0, 1.44) to a point near k = (0.33, 0.33, 0). The least direct gap lies at a point near k = (0.36, 0.36, 0). Here k is in the reciprocal axes of the conventional cell."]}, "run_times": {"relaxation_and_ground_state": ["The learned potential PET-MAD, first guess at the structure, which DFT may not use (18 atoms): 9 s on 4 vCPUs (AMD EPYC).", "r²SCAN single point, 4 runs (18 atoms): from 7 s (3×3×3 k-mesh) to 12 s (50 k-points, spin-polarised) on 4 vCPUs (AMD EPYC), summing to 39 s.", "r²SCAN relaxation, 2 runs (18 atoms, 5 steps): 11 s (3×3×3 k-mesh) and 14 s (50 k-points) on 4 vCPUs (AMD EPYC).", "r²SCAN single point with band energies, 3 runs (18 atoms, 50 k-points): from 9 s (bands at 11 k-points) to 12 s (bands at 26 k-points) on 4 vCPUs (AMD EPYC), summing to 33 s.", "r²SCAN+SOC single point with band energies, 2 runs (18 atoms, 3×3×3 k-mesh): 9 s (with a search for the band edges over many further k-points) and 12 s (bands at 11 k-points) on 16 vCPUs (AMD EPYC).", "Together these used 13 vCPU-minutes."]}}